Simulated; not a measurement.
{"formula": "La3Cu4Al2", "space_group": "C2/m", "property": "optical response and colour of a metal", "method": {"name": "r²SCAN", "program": "dft", "known_error": "In our tests on 21 metals, its reflectance near 633 nm missed the measured one by 4 percentage points in the median, but by 19 to 28 in copper, TiN and AuAl₂, and in an earlier test by 38 in VN."}, "notes": ["The spectrum is that of independent particles, without local fields or spin–orbit coupling. The free electrons' damping isn't calculated, but taken as 0.1 eV. The transitions between bands are smeared by 0.1 eV, and their lifetimes, which would smooth peaks and dips, are left out.", "A reflectance is a flat surface's at normal incidence, and the colour is that of its mirror reflection in daylight. They and ε are means over polarisations. The film is free-standing and has that mean ε, and the sunlight is AM1.5G. The sphere is far smaller than the wavelength, and a value for a range is a mean over photon energy.", "r²SCAN puts the filled d bands of Cu too high, so any transitions from them begin too low, in a true metal by some tenths of an eV. r²SCAN misplaces the f levels of La, so the transitions from or to them are unreliable.", "The lowest plasmon is taken as the first energy at which ε₁ rises through zero with an ε₂ under 2, or under 5 if that zero is sharp. The strongest peak of energy loss can lie far higher. Over 8 eV ε₁ often grazes zero, so the plasmon can be many eV wide, and another zero could have counted. Its energy hasn't been tested against measurement."], "values": {"unscreened_plasma_energy_of_free_electrons_eV": 3.24, "least_unscreened_plasma_energy_over_polarisations_eV": 2.75, "polarisation_of_plasmon_and_onset": "in the direction in which the crystal conducts best", "lowest_plasmon_eV": 12.27, "interband_onset_eV": null, "reflectance_percent": {"450 nm": 52, "550 nm": 61, "633 nm": 64, "650 nm": 65}, "permittivity_at_633_nm": {"ε1": -9.7, "ε2": 17}, "interband_ε2": {"0.5 eV": 77, "0.75 eV": 69, "1 eV": 46, "1.25 eV": 34, "1.5 eV": 27, "2 eV": 16, "3 eV": 8.0, "5 eV": 7.0}, "plasmonic_quality_−ε1/ε2_at_633_nm": 0.58, "colour_CIELAB": {"L*": 82, "a*": 0, "b*": 8, "C*": 8}, "sunlight_absorbed_by_an_opaque_piece_percent": 36, "daylight_through_a_10_nm_film_percent": 30, "width_of_hyperbolic_range_eV": 0.0, "absorption_of_a_small_sphere_in_water_um2_per_um3": {"400 to 700 nm": 23, "700 to 1350 nm": 4.4}, "mean_interband_ε2_from_800_to_2500_nm": 50}, "structure": {"cell": {"a": 10.691, "b": 4.311, "c": 8.452, "beta": 99.89}, "sites": [["La", "2a", 0, 0, 0], ["La", "4i", 0.3719, 0, 0.6217], ["Cu", "4i", 0.0818, 0, 0.646], ["Cu", "4i", 0.2602, 0, 0.9217], ["Al", "4i", 0.3241, 0, 0.2177]], "relaxed_in": "r²SCAN", "starting_structure": "a calculated one from the Alexandria database"}, "ground_state": {"method": "r²SCAN", "program": "dft", "energy_above_hull_meV_per_atom": 3, "magnetic_order": "none"}, "notes_on_the_results": {"notes": ["The free electrons' plasma energy is 3.24 eV (3.5 along b, 3.4 at 25° from c and 2.8 at 15° from a). The plasmon is given for light polarised in the direction in which the crystal conducts best. That polarisation's ε₁ first rises through zero at 3.93 eV, but with an ε₂ of 6.9 that is too damped to count as a plasmon. The lowest zero that is sharp, or has little loss, is the plasmon at 12.27 eV.", "For light polarised in the direction in which the crystal conducts best, the ε₂ of the transitions between bands is already over 1 at 0.3 eV, the lowest energy that is looked at, so no onset is given. A clear window, in which it stays under 1 just above the plasmon, is looked for only where the plasmon lies under 5 eV.", "At 633 nm, by axis, ε is −15 + 18i at 36° from c, −7.7 + 13i along b and −6.6 + 18i at 26° from a. Depending on the polarisation, the reflectance runs from 60 to 71%, a contrast of 10 points by the unrounded values.", "The absorption of a small sphere of it in water has no strong, clear peak between 0.5 and 5 eV, but rises to 71 μm² per μm³ by 5 eV. The sphere's plasmon needs ε₁ near −3.5 and a small ε₂.", "From 3.02 eV to 3.82 eV, ε₁ is negative for one polarisation and positive for another, and that is the widest of several such stretches. But to count as hyperbolic it has to be larger in size than ε₂ in both, and no such range is 0.05 eV wide. Within that stretch it comes nearest at 3.36 eV, where ε is −3.0 + 7.0i at 34° from c and 1.2 + 9.7i at 24° from a."]}, "run_times": {"this_property": ["r²SCAN single point with independent-particle optics (9 atoms, 300 k-points, 150 bands, k·p interpolation between the k-points): 2.4 min on 4 vCPUs (AMD EPYC)."]}}